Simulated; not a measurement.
{"formula": "Sr2Au3Zn4Al", "space_group": "P-4m2", "property": "Mössbauer parameters", "of": {"nucleus": "197Au"}, "method": {"name": "r²SCAN", "program": "dft", "known_error": "Those of linear gold(I) were 11 to 38% too small, and those of square-planar gold(III) up to 1.9 mm/s off, most of all where the measured one is near zero."}, "notes": ["Spin–orbit coupling is left out, which can move the gradients at and beside Au. In our tests it moved some heavy elements' by next to nothing, and Bi's in Bi₂Se₃ by over half.", "The line was fitted to shifts from −1.47 to +2.45 mm/s, so one outside that range may be further off."], "values": {"sites": {"Au1": {"isomer_shift_mm_per_s": null, "quadrupole_splitting_mm_per_s": 0.6, "Vzz_1e21_V_per_m2": 5.63, "asymmetry": 0, "Vzz_axis": "along c"}, "Au2": {"isomer_shift_mm_per_s": null, "quadrupole_splitting_mm_per_s": -1.37, "Vzz_1e21_V_per_m2": -12.9, "asymmetry": 0.12, "Vzz_axis": "along c (towards a neighbouring Zn)"}}}, "structure": {"cell": {"a": 4.311, "c": 11.244}, "sites": [["Sr", "2g", 0, 0.5, 0.2503], ["Au", "1a", 0, 0, 0], ["Au", "2g", 0, 0.5, 0.6343], ["Zn", "1c", 0.5, 0.5, 0.5], ["Zn", "1d", 0, 0, 0.5], ["Zn", "2g", 0, 0.5, 0.8668], ["Al", "1b", 0.5, 0.5, 0]], "relaxed_in": "r²SCAN", "starting_structure": "a calculated one from the Alexandria database"}, "ground_state": {"method": "r²SCAN", "program": "dft", "energy_above_hull_meV_per_atom": 39, "magnetic_order": "none"}, "notes_on_the_results": {"notes": ["The parameters are for atoms at rest. Velocities are for the γ ray of 77.3 keV. The splitting has the sign of eQVzz, for the ground level's tabulated quadrupole moment Q of +547 mb (Stone, IAEA, INDC(NDS)-0833, 2021). A site's number counts its element's sites in the structure's order.", "At Au1 the isomer shift comes out as +3.70 mm/s.", "At Au2 the isomer shift comes out as +5.63 mm/s.", "By Löwdin's projections in the DFT code, Au1's d orbitals hold 9.69 electrons, and dxy + dx²−y² − (dxz + dyz)/2 − dz² is −0.02, with z along the axis of Vzz; Au2's d orbitals hold 9.74 electrons, and dxy + dx²−y² − (dxz + dyz)/2 − dz² is 0.00, with z along the axis of Vzz. These counts move charge from anions to cations, so they compare only between sites with like neighbours, and to about 0.03 electron. A positive imbalance makes Vzz more positive, but uneven p orbitals, which aren't counted, often outweigh it.", "The isomer shift is against a source in Pt, from the density at the nucleus by a straight line that is fitted to the measured shifts of 12 sites. It misses those by nearly a fifth of their range, so the shift isn't given as a value."]}, "run_times": {"this_property": ["r²SCAN single point with electric field gradients (10 atoms, 1,960 k-points): 2.2 min on 4 vCPUs (Intel Xeon).", "r²SCAN single point with electric field gradients on a coarser k-mesh as a check (10 atoms, 968 k-points): 1.8 min on 4 vCPUs (Intel Xeon).", "r²SCAN single point (10 atoms, 384 k-points): 39 s on 4 vCPUs (AMD EPYC).", "Together these used 18 vCPU-minutes."]}}